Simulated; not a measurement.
{"formula": "CsRb3K2Sb2", "space_group": "P3m1", "property": "refractive index and optical absorption", "method": {"name": "r²SCAN+rVV10 by independent particles, moved to HSE06's gap, without excitons, local fields, phonons or spin–orbit coupling", "program": "dft", "known_error": "In our tests on 54 crystals with direct gaps over 1.2 eV, it missed the refractive index measured below the gap by 3% on average, while Abbe numbers were about a quarter too high, and absorption near the edge was often only half the measured."}, "notes": ["If p, d or f levels of Sb form a band edge, spin–orbit coupling mixes them, which can brighten a weak or forbidden transition, though not one that parity forbids, and can shrink the spread between polarisations.", "The remaining notes are on the crystal's structure and ground state.", "Without spin–orbit coupling, a narrow gap in r²SCAN+rVV10 of a compound of Sb, Te, Hg or Tl can be too wide as well as too narrow."], "caution": "Some of these results are doubtful; see the notes after them.", "structure": {"cell": {"a": 6.142, "c": 11.407}, "sites": [["Cs", "1a", 0, 0, 0], ["Rb", "1a", 0, 0, 0.3309], ["Rb", "1b", "1/3", "2/3", 0.4976], ["Rb", "1b", "1/3", "2/3", 0.829], ["K", "1c", "2/3", "1/3", 0.1709], ["K", "1c", "2/3", "1/3", 0.6562], ["Sb", "1a", 0, 0, 0.6598], ["Sb", "1b", "1/3", "2/3", 0.1686]], "relaxed_in": "r²SCAN+rVV10", "starting_structure": "a calculated one from the Open Quantum Materials Database"}, "values": {"refractive_index_at_long_wavelengths": 2.53, "electronic_permittivity": 6.4, "refractive_index_at_589_nm": 3.09, "refractive_index_at_589_nm_by_polarisation": {"across c": 3.07, "along c": 3.17}, "birefringence_at_long_wavelengths": 0.117, "birefringence_at_589_nm": 0.094, "abbe_number": null, "onset_of_direct_absorption_at_1_per_μm_eV": 1.07, "onset_above_band_gap_eV": 0.28, "onset_of_direct_absorption_at_10_per_μm_eV": 1.87, "direct_absorption_at_589_nm_per_μm": 31, "efficiency_of_an_ideal_solar_cell_0.5_μm_thick_by_direct_absorption_percent": 21.5}, "ground_state": {"method": "r²SCAN+rVV10", "program": "dft", "energy_above_hull_meV_per_atom": 19, "magnetic_order": "none"}, "notes_on_the_results": {"notes": ["Every transition is moved up by 0.22 eV, which makes the least direct gap 0.89 eV, as in HSE06. The band gap in HSE06 is 0.79 eV, and without phonons nothing is absorbed between the two.", "The transition across r²SCAN+rVV10's least direct gap, at Γ, is weak: its Kane energy 2|p|²/m is 0.02 eV, as a mean over polarisations (0.03 across c and 0.00 along c). That is summed over the 2 transitions within about 0.03 eV of the lowest. The first transition at that point whose mean Kane energy is 1 eV or more lies 0.09 eV higher.", "Some polarisation reaches 1 per μm at 0.99 eV, and at 1.13 eV all of them do, a spread of 0.13 eV. By axis, it is first reached at 1.13 eV across c and 0.99 eV along c.", "Up to 8 eV, the mean ε₂, smoothed by 0.1 eV, has peaks of 8.5 at 2.1 eV, 7.2 at 3.8 eV and 2.7 at 6.7 eV.", "Light of 589 nm lies above the direct gap, so the index there is the real part of a complex one, which we haven't tested and which can change fast with the wavelength. The mean index doesn't rise from 656 nm to 486, where it is 3.29 and 2.51, so it has no Abbe number.", "Sunlight (AM1.5G) offers 54.9 mA/cm² above the band gap of 0.79 eV, of which a film 500 nm thick on a mirror, with no reflection at its front, absorbs 46.3 by direct transitions. With only the radiative loss of a perfect absorber with that gap, a film's efficiency would be 21.5%.", "Spin–orbit coupling, which is left out, narrows the least direct gap by 0.18 eV, and may move the onsets by as much.", "The onsets share the error of HSE06's gap. In our tests on 27 semiconductors to which it gave under 1 eV, HSE06 missed the measured gap by 0.2 eV on average."]}, "run_times": {"this_property": ["HSE06 single point with band energies (8 atoms, 75 k-points, bands at 5 k-points): 57 s on 16 vCPUs (Intel Xeon).", "r²SCAN+rVV10 single point with independent-particle optics (8 atoms, 108 k-points, 104 bands, k·p interpolation between the k-points): 78 s on 4 vCPUs (Intel Xeon).", "r²SCAN+rVV10 single point with independent-particle optics (8 atoms, 108 k-points, 1 k-point for the optics, 16 empty bands): 55 s on 4 vCPUs (Intel Xeon).", "Together these used 24 vCPU-minutes."]}}